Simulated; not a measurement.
{"formula": "V3Rh4Pt", "space_group": "Pmma", "property": "magnetic ground state among collinear orders", "method": {"name": "r²SCAN", "program": "dft", "known_error": "On metals of V to Ni other than oxides and halides in our tests, it told rightly whether a magnet has a net moment or is an antiferromagnet in 82 of 96, made strong magnets' net moments 14% too large on average, and gave moments to 13 of 22 that have no magnetic order. Its competing phases and elements may have used any of our builds. Put on one zero, their energies agreed within 0.13 meV per atom in nine of ten, but about one magnetic run in fifty ended in another state."}, "notes": ["The moments are spins alone, and a site's is that within a sphere whose radius is about 0.4 of its atom's shortest bond.", "A label such as V2 counts that element's sites, in the structure's order.", "The values with spin–orbit coupling rest on a further run, with no atom moved and the spins started along c. All the others leave it out.", "Plain r²SCAN's moments in the antiferromagnetic metals that we tested were about right where the measured ones are large, but 1 to 2 μB too high where those are about 2 μB or less. Plain r²SCAN also gives moments, small or large, to many metals that have no magnetic order."], "caution": "Some of these results are doubtful; see the notes after them.", "structure": {"cell": {"a": 8.651, "b": 5.454, "c": 4.638}, "sites": [["V", "2a", 0, 0, 0], ["V", "2e", 0.25, 0, 0.3465], ["V", "2f", 0.25, 0.5, 0.3317], ["Rh", "4h", 0, 0.2453, 0.5], ["Rh", "4k", 0.25, 0.2511, 0.8439], ["Pt", "2b", 0, 0.5, 0]], "relaxed_in": "r²SCAN", "starting_structure": "a calculated one from the Alexandria database"}, "values": {"magnetic_order": "antiferromagnetic", "kind_of_order_is_decided_in_this_method": true, "net_moment_μB_per_formula_unit": 0.0, "site_moments_μB": {"V2": [1.23, -1.23], "Rh2": [0.04, -0.04]}, "with_spin_orbit": {"sizes_of_spin_moments_μB": {"V": {"from": 0.0, "to": 1.22}}}, "without_it_on_the_same_k_points": {"sizes_of_spin_moments_μB": {"V": {"from": 0.0, "to": 1.23}}}, "list_of_orders": [{"order": "the ground state's order (spins opposed in none of the V2–V2 pairs at 4.56 Å and all at 4.64 Å)", "energy_meV_per_magnetic_atom": -84}, {"order": "spins opposed in all of the V2–V2 pairs at 4.56 Å and none at 4.64 Å", "energy_meV_per_magnetic_atom": -75}, {"order": "spins opposed in none of the V2–V3 pairs at 2.72 Å, none of the V2–V2 pairs at 4.56 Å, all at 4.64 Å and all of the V3–V3 pairs at 4.64 Å (0.6 to 1.2 μB on only 2/3 of the V)", "energy_meV_per_magnetic_atom": -42}, {"order": "spins opposed in all of the V2–V3 pairs at 2.72 Å, all of the V1–V3 pairs at 3.80 Å, none of the V2–V2 pairs at 4.56 Å, none at 4.64 Å and none of the V3–V3 pairs at 4.64 Å (0.6 μB on V)", "energy_meV_per_magnetic_atom": 0}]}, "ground_state": {"method": "r²SCAN", "program": "dft", "energy_above_hull_meV_per_atom": 64}, "notes_on_the_results": {"notes": ["By their coarse meshes of k-points, the list's energies can be several meV off.", "Spins are parallel out to 4.55 Å, and opposed in all of the V2–V2 pairs at 4.64 Å and in all at 5.39 Å. The spins form (011) layers 1.1 to 2.4 Å apart, two up and two down.", "This is the lowest state found from 34 collinear starts. The list's distances and energies, per magnetic atom, are from rougher runs with fewer k-points, on the structure relaxed from parallel spins. With the two compared states relaxed and with the full k-points, this state lies 91 meV per magnetic atom below the state that parallel spins led to. Some spins of a parallel start turned over by themselves, so there is no relaxed parallel state to compare with. The list leaves out further states, from −40 up. The atoms that count as magnetic here are 1/3 of the V."]}}